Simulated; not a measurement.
{"series": "Ions by the loss of PH3 from M(CO)4(PH3), in the gas", "what_changes": "the central atom, M", "about": "These values are gathered from the members' own records, and the series may have further members that aren't given here. A pair of members is compared in the methods that have both. The methods disagree on it if two put it in opposite orders, each by more than any stated margin, and it's otherwise too close to tell if one is within that margin. Signs are counted likewise. A percentage is null where the mean size is within the margin. Agreement between methods doesn't show that they're right.", "quantities": [{"quantity": "the threshold at 0 K of dissociative ionisation, in eV", "methods_and_checks": ["A threshold is the least energy that an electron has to bring for the parts at rest, with no barrier or resonance calculated, and a negative one means that the step gives out energy. Single points in PySCF, in a triple-zeta basis with diffuse functions (quadruple zeta for CCSD(T)), on ωB97X-D3(BJ) structures, with a shared spin–orbit shift and, unless the value is vertical, zero-point energy. A member may never have been made. Each ion has the lowest form that any start reached. Other isomers weren't searched for, and may lie lower. The check that follows covers only the members that are marked as within it. On 16 measured thresholds of dissociative ionisation (of halomethanes, three hydrides and three carbonyls), ωB97M-V is off by a mean of 0.25 eV (2.1%), which passes the limit of 3% that was set beforehand, as do its trends."], "members": [{"member": "e⁻ + Cr(CO)4(PH3) → Cr(CO)4⁺ + PH3 + 2 e⁻", "note": "The methods disagree on the spin of Cr(CO)4⁺: the quartet is lower in PBE0-D3(BJ) and r²SCAN-D4, by up to 0.15 eV. The relaxed Cr(CO)4⁺ is taken as the sextet in every method. ωB97M-V lies 0.82 eV outside the other functionals' range for this value, so the main value is unsure. In smaller compounds of transition metals where it did so, CCSD(T) usually lay towards the others.", "ωB97M-V": 7.53, "PBE0-D3(BJ)": 8.35, "r²SCAN-D4": 9.14, "B2GP-PLYP-D3(BJ)": 9.57}, {"member": "e⁻ + W(CO)4(PH3) → W(CO)4⁺ + PH3 + 2 e⁻", "note": "ωB97M-V lies 0.51 eV outside the other functionals' range for this value, so the main value is unsure. In smaller compounds of transition metals where it did so, CCSD(T) usually lay towards the others.", "ωB97M-V": 9.4, "PBE0-D3(BJ)": 9.9, "r²SCAN-D4": 9.99, "B2GP-PLYP-D3(BJ)": 10.1}, {"member": "e⁻ + Fe(CO)4(PH3) → Fe(CO)4⁺ + PH3 + 2 e⁻", "note": "The methods disagree on the spin of Fe(CO)4⁺: the quartet is lower in ωB97M-V, by up to 0.05 eV. The relaxed Fe(CO)4⁺ is taken as the doublet in every method. ωB97M-V lies 0.52 eV outside the other functionals' range for this value, so the main value is unsure. In smaller compounds of transition metals where it did so, CCSD(T) usually lay towards the others. Its own record has more doubts.", "ωB97M-V": 8.09, "PBE0-D3(BJ)": 8.61, "r²SCAN-D4": 9.28, "B2GP-PLYP-D3(BJ)": 10.78}, {"member": "e⁻ + Ru(CO)4(PH3) → Ru(CO)4⁺ + PH3 + 2 e⁻", "note": "ωB97M-V lies 0.43 eV outside the other functionals' range for this value, so the main value is unsure. In smaller compounds of transition metals where it did so, CCSD(T) usually lay towards the others.", "ωB97M-V": 8.34, "PBE0-D3(BJ)": 8.77, "r²SCAN-D4": 8.97, "B2GP-PLYP-D3(BJ)": 9.19}], "agreement": {"margin": 0.05, "all methods": {"on_each_member's_sign": {"agree": 4, "disagree": 0}, "on_each_pair's_order": {"agree": 3, "disagree": 3}}, "PBE0-D3(BJ) against ωB97M-V": {"on_each_member's_sign": {"agree": 4, "disagree": 0}, "on_each_pair's_order": {"agree": 6, "disagree": 0}, "mean_difference": 0.567, "mean_absolute_difference_as_percent_of_the_mean_size": 6.8, "mean_absolute_difference_in_changes_between_members_as_percent_of_their_mean_size": 20.3}, "r²SCAN-D4 against ωB97M-V": {"on_each_member's_sign": {"agree": 4, "disagree": 0}, "on_each_pair's_order": {"agree": 4, "disagree": 2}, "mean_difference": 1.01, "mean_absolute_difference_as_percent_of_the_mean_size": 12.1, "mean_absolute_difference_in_changes_between_members_as_percent_of_their_mean_size": 61.8}, "B2GP-PLYP-D3(BJ) against ωB97M-V": {"on_each_member's_sign": {"agree": 4, "disagree": 0}, "on_each_pair's_order": {"agree": 3, "disagree": 3}, "mean_difference": 1.57, "mean_absolute_difference_as_percent_of_the_mean_size": 18.8, "mean_absolute_difference_in_changes_between_members_as_percent_of_their_mean_size": 122.2}}}, {"quantity": "the threshold at 0 K of dissociative attachment, with the electron on what remains, in eV", "methods_and_checks": ["A threshold is the least energy that an electron has to bring for the parts at rest, with no barrier or resonance calculated, and a negative one means that the step gives out energy. Single points in PySCF, in a triple-zeta basis with diffuse functions (quadruple zeta for CCSD(T)), on ωB97X-D3(BJ) structures, with a shared spin–orbit shift and, unless the value is vertical, zero-point energy. A member may never have been made. Each ion has the lowest form that any start reached. Other isomers weren't searched for, and may lie lower. Thresholds of attachment aren't checked against measurements."], "members": [{"member": "e⁻ + Cr(CO)4(PH3) → Cr(CO)4⁻ + PH3", "note": "In the reference determinant of B2GP-PLYP-D3(BJ), Cr(CO)4⁻ is a mixture of spins (⟨S²⟩ is 0.96, against 0.75 for a pure doublet), which makes B2GP-PLYP-D3(BJ) less sure.", "ωB97M-V": -0.24, "PBE0-D3(BJ)": -0.36, "r²SCAN-D4": -0.57, "B2GP-PLYP-D3(BJ)": -0.06}, {"member": "e⁻ + W(CO)4(PH3) → W(CO)4⁻ + PH3", "ωB97M-V": -0.29, "PBE0-D3(BJ)": -0.35, "r²SCAN-D4": -0.53, "B2GP-PLYP-D3(BJ)": -0.19}, {"member": "e⁻ + Fe(CO)4(PH3) → Fe(CO)4⁻ + PH3", "note": "The double hybrid lies 1.94 eV outside the other functionals' range for this value. Either side may be wrong, as where one determinant describes a species badly. In the reference determinant of B2GP-PLYP-D3(BJ), Fe(CO)4⁻ is a mixture of spins (⟨S²⟩ is 1.73, against 0.75 for a pure doublet), which makes B2GP-PLYP-D3(BJ) less sure.", "ωB97M-V": -0.79, "PBE0-D3(BJ)": -0.87, "r²SCAN-D4": -1.05, "B2GP-PLYP-D3(BJ)": 1.15}, {"member": "e⁻ + Ru(CO)4(PH3) → Ru(CO)4⁻ + PH3", "ωB97M-V": -0.5, "PBE0-D3(BJ)": -0.64, "r²SCAN-D4": -0.87, "B2GP-PLYP-D3(BJ)": -0.56}], "agreement": {"margin": 0.05, "all methods": {"on_each_member's_sign": {"agree": 3, "disagree": 1}, "on_each_pair's_order": {"agree": 2, "disagree": 3, "too_close_to_tell": 1}}, "PBE0-D3(BJ) against ωB97M-V": {"on_each_member's_sign": {"agree": 4, "disagree": 0}, "on_each_pair's_order": {"agree": 5, "disagree": 0, "too_close_to_tell": 1}, "mean_difference": -0.1, "mean_absolute_difference_as_percent_of_the_mean_size": 22.0, "mean_absolute_difference_in_changes_between_members_as_percent_of_their_mean_size": 15.1}, "r²SCAN-D4 against ωB97M-V": {"on_each_member's_sign": {"agree": 4, "disagree": 0}, "on_each_pair's_order": {"agree": 5, "disagree": 0, "too_close_to_tell": 1}, "mean_difference": -0.3, "mean_absolute_difference_as_percent_of_the_mean_size": 65.9, "mean_absolute_difference_in_changes_between_members_as_percent_of_their_mean_size": 24.7}, "B2GP-PLYP-D3(BJ) against ωB97M-V": {"on_each_member's_sign": {"agree": 3, "disagree": 1}, "on_each_pair's_order": {"agree": 2, "disagree": 3, "too_close_to_tell": 1}, "mean_difference": 0.54, "mean_absolute_difference_as_percent_of_the_mean_size": 125.3, "mean_absolute_difference_in_changes_between_members_as_percent_of_their_mean_size": 326.9}}}]}